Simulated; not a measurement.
{"formula": "Li2O2", "space_group": "P-62m", "property": "point defect", "of": {"defect": "Li vacancy", "site": ["Li", "3g", 0.6449, 0, 0.5]}, "method": {"name": "r²SCAN supercell at one k-point, searched from several starting structures in PBEsol, corrected for its size, and set against HSE06's band edges", "program": "VASP 6.6.1, with our DFT code for the band edges and the permittivity, and pydefect 0.10.1 for the correction", "known_error": "This sort of defect wasn't checked systematically, but donors' levels deeper than 0.1 eV were 0.4 eV from measured ones on average, and anion vacancies' 0.6 eV, and localised holes were up to 0.8 eV too deep; formation energies were 0.5 eV off for Schottky and Frenkel pairs, nearly all in halides, and a like calculation of neutral oxygen vacancies was 0.8 eV off."}, "notes": ["Charges from +3 to −1 were calculated, in a supercell of 96 atoms whose images lie 9.5 Å apart. There, at one mean-value k-point, away from Γ, VASP relaxed nine defect structures with PBEsol, and then, with r²SCAN, the best at each charge that the defect held. A relaxation stops, often at its first step in the second functional, once it is predicted to gain under 4 meV more in the first or 8 meV in the second, and that gain is counted. One that runs out of steps may have up to 50 meV left. The size correction (after Kumagai and Oba) uses a static permittivity of 6.8 to 11.5 by axis. Of two sites it is on the one that is lowest at a charge of +1, by 0.00 eV in PBEsol. Its other charges were started only there, and on another site its levels may differ.", "The remaining notes are on the crystal's structure and ground state.", "The gap in r²SCAN is typically 20 to 30% too narrow, by our tests."], "caution": "Some of these results are doubtful; see the notes after them.", "structure": {"cell": {"a": 5.306, "c": 3.953}, "sites": [["Li", "3f", 0.311, 0, 0], ["Li", "3g", 0.6449, 0, 0.5], ["O", "2e", 0, 0, 0.3097], ["O", "4h", "1/3", "2/3", 0.1917]], "relaxed_in": "r²SCAN", "starting_structure": "a guess, made by putting other elements into another crystal's structure, and relaxing or resizing it with learned potentials"}, "values": {"host_band_gap_eV": 4.23, "stable_charges": [0, -1], "further_charges_may_be_stable": true, "transition_levels": [{"charges": "0/-1", "above_valence_band_eV": 1.86, "below_conduction_band_eV": 2.37, "kind": "hole localised at the defect"}], "formation_energy_with_fermi_level_at_valence_band_top_eV": {"0": 0.07, "-1": 1.94}, "formation_energy_with_fermi_level_in_mid_gap_eV": -0.18, "growth_for_these_energies": {"chemical_potentials_from_elements_at_0_K_eV": {"Li": -2.92}, "in_equilibrium_with": ["solid Li₂O from the Materials Project"]}, "unpaired_electrons": {"0": 1, "-1": 0}, "capture_of_a_carrier": {"charge_before": 0, "captures": "electron", "zero_phonon_line_eV": 2.37, "relaxation_energy_eV": 1.68, "mean_phonon_energy_meV": 107, "huang_rhys_factor": 15.8, "classical_barrier_to_nonradiative_capture_eV": 0.07, "emission_peak_if_radiative_eV": null, "emission_width_at_300_K_eV": null}}, "ground_state": {"method": "r²SCAN", "program": "our DFT code", "energy_above_hull_meV_per_atom": 14, "magnetic_order": "none"}, "notes_on_the_results": {"notes": ["Aligned by the mean electrostatic potential, HSE06's valence-band top lies 0.90 eV below r²SCAN's, and its conduction-band bottom 0.75 eV above r²SCAN's, whose gap is 2.58 eV with the supercell's settings. Unless it is said below, a deep level stays put while those edges move, so its depth changes by that edge's shift.", "At the level (0/−1) the hole is localised on a bonded pair of O that were 1.50 Å apart. Its energy is taken from the orbital that it empties, in the distorted cell with that orbital filled, since r²SCAN would spread it out, and moves with the valence-band top from r²SCAN to HSE06. It isn't known whether the defect can turn positive, since no starting structure put a second hole into the first one's distortion.", "At a charge of −1, its 6 nearest O (at first 2.03 to 2.10 Å away) move about 0.1 Å outwards. At a charge of 0 the defect has the localised hole. It is shared by two O that were already bonded, and hold 45% of its orbital each. Their bond shortens from 1.50 to 1.35 Å. The first O's 5 bonds to Li, of 1.97 to 2.01 Å, lengthen by between 0.15 and 0.18 Å.", "By these energies the crystal can't form from O₂ at 1000 K and 1 bar (−1.10 eV for O), so the growth that needs the least of that gas is taken, whether or not it is the best.", "At a charge of 0 the defect can capture an electron from the conduction-band bottom, which frees 2.37 eV. The atoms then move, by 1.4 amu^½ Å in mass-weighted distance, and give 1.68 eV to phonons, so the emission peaks at 0.68 eV. Of that relaxation, 0.49 eV is the correction for the cell's size, mostly for the ions' polarisation beyond it. The motion and its forces are only those within the cell. By the forces that set off that motion, the phonons' mean energy is 107 meV, and so the Huang–Rhys factor is 16. That makes the band 1.00 eV wide at half its height in the cold, and 1.01 eV at 300 K. The two states' parabolas cross 0.07 eV up, which is the classical barrier to capture without light. Any error in HSE06's gap passes into these energies. Stiff modes rule the phonons' mean energy, so the Huang–Rhys factor is a lower bound. By these energies so much of what the capture frees goes to phonons that it would hardly give light, so its peak and width are only for information. The electron is taken from its band's edge, though by this method it first traps itself in this crystal, by perhaps 1.79 eV, which would lower the zero-phonon line by as much. In our tests in GaN, this method's emission peaks were 0.15 to 0.9 eV too low.", "By this method a hole also traps itself in the perfect crystal, by 0.84 eV, so no more than the rest of its depth binds it to the defect.", "With the Fermi level less than 2.29 eV below the conduction-band bottom its energy is below zero, so it would form until it had pushed the Fermi level back.", "HSE06 often makes so wide a gap too narrow, by a few tenths of an eV or, in the widest, by over 2 eV, so levels may lie further from one edge or both than is given, and one just inside the true gap may be missed. The edges' error also passes into the formation energies of charged states, and of those with a shallow or localised carrier.", "The remaining notes are on the crystal's structure and ground state.", "The crystal lies 14 meV per atom above another structure of this formula, one from the Materials Project in space group P6_3/mmc."]}, "run_times": {"this_property": ["Our DFT code, r²SCAN single point (12 atoms, 150 k-points): 6 s on 4 vCPUs (AMD EPYC).", "Our DFT code, HSE06 single point (12 atoms, 150 k-points): 11 s on 16 vCPUs (AMD EPYC).", "Our DFT code, r²SCAN single point with band energies (12 atoms, 288 k-points, bands at 4 k-points): 7 s on 4 vCPUs (AMD EPYC).", "Our DFT code, r²SCAN DFPT Γ-point phonons, permittivity and Born charges with their ground state (12 atoms, 150 k-points, further k-points of its own for the field's response): 25 s on 16 vCPUs (AMD EPYC).", "pydefect, finite-size charge corrections, 22 runs: 2 to 3 s each on 4 vCPUs, summing to 48 s.", "Its runs, timed or not, include those on the perfect crystal, and any on an element, but not those behind its hull of competing phases."]}}